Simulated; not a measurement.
{"formula": "La2O3", "space_group": "Ia-3", "property": "a dopant's or impurity's charge states, levels and formation energy", "of": {"defect": "S on O's site"}, "series": ["Guests on O's site in La2O3 (Ia-3)", "S on O's site in different crystals"], "results": {"r²SCAN": {"method": {"name": "r²SCAN supercell at one k-point, searched from several starting structures in PBEsol, corrected for its size, and set against HSE06's band edges, with the energies of the states that are stable or nearly so from a larger supercell of 160 atoms", "program": "VASP 6.6.1 for the supercells and the alignment of the band edges, and our DFT code for the host's permittivities, gap in HSE06 and competing phases, with our own scripts for the search, the relaxations and the size correction", "known_error": "As it's run here, against 16 measured levels of s and p elements on a site (12 in Si or Ge), this method was 0.09 eV off on average, or 7% of the gap (34% at worst), where guessing mid-gap is 31% off. That passed our mark. It gave no value for 2 more. The tests of the method as it's run here weren't blind: the calculation, and our rules for which values count, were refined after results on those cases had been seen, though nothing was fitted to them. Formation energies were checked only for 8 interstitial 3d metals in Si, and were 0.43 eV (16%) from measured ones on average, and mostly too low.", "formation_energies": "They are VASP's, all lowered by 0.12 eV, which is our DFT code's difference from it on single points at a charge of 0, each with its own elements. That is because VASP's PAW files here are lighter."}, "values": {"host_band_gap_in_HSE06_eV": 4.92, "stable_charges": [6, 2, 0, -1], "further_charges_may_be_stable": true, "transition_levels": [{"charges": "+6/+2", "above_valence_band_eV": 1.22, "below_conduction_band_eV": 3.71}, {"charges": "+2/0", "above_valence_band_eV": 1.7, "below_conduction_band_eV": 3.22}, {"charges": "0/-1", "above_valence_band_eV": 4.45, "below_conduction_band_eV": 0.47}], "formation_energy_with_fermi_level_at_valence_band_top_eV": {"+6": -6.37, "+5": -4.21, "+4": -3.86, "+3": -1.92, "+1": 0.62, "0": 1.91, "-1": 6.37}, "formation_energy_with_fermi_level_in_mid_gap_eV": 1.91, "growth_for_these_energies": {"favours_the_defect": "most", "chemical_potentials_from_elements_at_0_K_eV": {"S": -5.02, "O": -6.12}, "in_equilibrium_with": ["solid La₂O₂S from the Materials Project"]}, "unpaired_electrons": {"+6": 0, "+2": 0, "0": 0, "-1": 1}, "capture_of_a_carrier": {"charge_before": 2, "captures": "electron", "zero_phonon_line_eV": 2.81, "relaxation_energy_eV": 2.04, "mean_phonon_energy_meV": 43, "huang_rhys_factor": 47.0, "classical_barrier_to_nonradiative_capture_eV": 0.07, "emission_peak_if_radiative_eV": null, "emission_width_at_300_K_eV": null}}, "bader_charges": {"method": "Bader's partition of r²SCAN's density in our DFT code, on VASP's structures and spins, in units of e. They are usually much smaller than formal charges.", "by_the_cell's_charge": {"+6": {"guest": 2.56, "atom_that_it_replaces": -1.4, "nearest_neighbours": [{"element": "O", "count": 3, "mean_charge": -1.4, "in_the_perfect_crystal": -1.4}]}, "+2": {"guest": -0.27, "atom_that_it_replaces": -1.4, "nearest_neighbours": [{"element": "O", "count": 1, "mean_charge": -1.21, "in_the_perfect_crystal": -1.4}]}, "0": {"guest": -1.29, "atom_that_it_replaces": -1.4, "nearest_neighbours": [{"element": "La", "count": 4, "mean_charge": 2.05, "in_the_perfect_crystal": 2.1}, {"element": "O", "count": 2, "mean_charge": -1.39, "in_the_perfect_crystal": -1.4}]}, "−1": {"guest": -1.3, "atom_that_it_replaces": -1.4, "nearest_neighbours": [{"element": "La", "count": 4, "mean_charge": 1.97, "in_the_perfect_crystal": 2.1}, {"element": "O", "count": 2, "mean_charge": -1.39, "in_the_perfect_crystal": -1.4}]}}}, "second_code": {"method": "Our DFT code repeated the stable states in r²SCAN as single points on VASP's structures and spins, with its own PAW files and its own energies of the elements. It then searched each for a lower electronic state, with the spin free and the atoms held. The structures, the band edges, any change in a larger supercell and any hydrogen-like estimate are taken from the first calculation, so those aren't checked.", "levels_above_valence_band": {"(+6/+2)": {"VASP_eV": 1.22, "dft_eV": 1.24, "difference_as_percent_of_the_gap": 0.4}, "(+2/0)": {"VASP_eV": 1.7, "dft_eV": 1.71, "difference_as_percent_of_the_gap": 0.1}, "(0/−1)": {"VASP_eV": 4.45, "dft_eV": 4.44, "difference_as_percent_of_the_gap": -0.3}}, "formation_energy_from_the_elements_in_mid_gap": {"VASP_eV": 3.14, "dft_eV": 3.02, "difference_as_percent": -4.0}, "search_by_charge": {"+6": "It found no state more than 0.05 eV lower.", "+2": "It found no state more than 0.05 eV lower.", "0": "It found no state more than 0.05 eV lower.", "−1": "It found no state more than 0.05 eV lower."}}, "g0w0": {"method": "Our DFT code ran G₀W₀ from r²SCAN, without spin–orbit coupling, on the host's own cell, with a k-mesh of 2×2×2, and on the defect's closed shells, with the supercell's 80 sites and one k-point. A closed shell's quasiparticle gives the level with the atoms held, and our own code corrects that for the cell's size, taking its charge as a point. VASP's energy of the relaxation that follows is added where an electron leaves, and subtracted where one arrives. A level that takes several electrons at once is the mean of its steps. These levels weren't converged in the cell's size or checked against measurements, and a d or f level can depend strongly on the functional from which G₀W₀ starts.", "host's_gap_eV": 5.26, "levels": {"(+6/+2)": {"r²SCAN's_level_as_percent_of_HSE06's_gap": 25, "G₀W₀'s_level_above_its_valence_band_eV": 1.2, "as_percent_of_its_gap": 23, "steps": [{"from_charge": 6, "to_charge": 5, "G₀W₀'s_level_with_the_atoms_held_eV": 3.51, "change_in_a_larger_supercell_eV": -0.15}, {"from_charge": 4, "to_charge": 5, "G₀W₀'s_level_with_the_atoms_held_eV": -0.41, "r²SCAN's_relaxation_energy_eV": 0.61, "change_in_a_larger_supercell_eV": -0.12}, {"from_charge": 4, "to_charge": 3, "G₀W₀'s_level_with_the_atoms_held_eV": 3.99, "r²SCAN's_relaxation_energy_eV": 1.74, "change_in_a_larger_supercell_eV": -0.05}, {"from_charge": 2, "to_charge": 3, "G₀W₀'s_level_with_the_atoms_held_eV": -0.26, "r²SCAN's_relaxation_energy_eV": 0.43, "change_in_a_larger_supercell_eV": -0.08}]}, "(+2/0)": {"r²SCAN's_level_as_percent_of_HSE06's_gap": 35, "G₀W₀'s_level_above_its_valence_band_eV": 1.83, "as_percent_of_its_gap": 35, "steps": [{"from_charge": 2, "to_charge": 1, "G₀W₀'s_level_with_the_atoms_held_eV": 4.53, "r²SCAN's_relaxation_energy_eV": 2.04, "change_in_a_larger_supercell_eV": -0.04}, {"from_charge": 0, "to_charge": 1, "G₀W₀'s_level_with_the_atoms_held_eV": 0.38, "r²SCAN's_relaxation_energy_eV": 0.83, "change_in_a_larger_supercell_eV": -0.01}]}}}}, "HSE06": {"method": {"name": "HSE06 supercell at one k-point, with the atoms relaxed from where r²SCAN left them after a search in PBEsol, and corrected for its size, with r²SCAN's changes of energy in a larger supercell of 160 atoms", "program": "Our DFT code, after the semilocal runs in VASP 6.6.1, with our own scripts for the search, the relaxations and the size correction", "known_error": "As it's run here, against 18 measured levels of s and p elements on a site (13 in Si or Ge), this method was 0.08 eV off on average, or 9% of the gap (36% at worst), and mostly too high, where guessing mid-gap is 32% off. That passed our mark. The tests of the method as it's run here weren't blind: the calculation, and our rules for which values count, were refined after results on those cases had been seen, though nothing was fitted to them."}, "values": {"host_band_gap_eV": 4.94, "stable_charges": [6, 2, 0, -1], "further_charges_may_be_stable": true, "transition_levels": [{"charges": "+6/+2", "above_valence_band_eV": 1.37, "below_conduction_band_eV": 3.57}, {"charges": "+2/0", "above_valence_band_eV": 1.79, "below_conduction_band_eV": 3.16}, {"charges": "0/-1", "above_valence_band_eV": 4.55, "below_conduction_band_eV": 0.4}], "capture_of_a_carrier": {"charge_before": -1, "captures": "hole", "zero_phonon_line_eV": 4.55, "relaxation_energy_eV": 0.86, "mean_phonon_energy_meV": 46, "huang_rhys_factor": 18.6, "classical_barrier_to_nonradiative_capture_eV": 3.93, "emission_peak_if_radiative_eV": 3.68, "emission_width_at_300_K_eV": 0.56}}}, "DD-RSH-CAM": {"method": {"name": "DD-RSH-CAM supercell at one k-point, with the atoms relaxed from where r²SCAN left them after a search in PBEsol, and corrected for its size, with r²SCAN's changes of energy in a larger supercell of 160 atoms", "program": "Our DFT code, after the semilocal runs in VASP 6.6.1, with our own scripts for the search, the relaxations and the size correction", "known_error": "As it's run here, against 16 measured levels of s and p elements on a site (13 in Si or Ge), this method was 0.10 eV off on average, or 10% of the gap (42% at worst), and mostly too high, where guessing mid-gap is 31% off. That passed our mark. It gave no value for 2 more. The tests of the method as it's run here weren't blind: the calculation, and our rules for which values count, were refined after results on those cases had been seen, though nothing was fitted to them."}, "values": {"host_band_gap_eV": 6.22, "stable_charges": [6, 2, 0, -1], "further_charges_may_be_stable": true, "transition_levels": [{"charges": "+6/+2", "above_valence_band_eV": 2.39, "below_conduction_band_eV": 3.82}, {"charges": "+2/0", "above_valence_band_eV": 2.72, "below_conduction_band_eV": 3.49}, {"charges": "0/-1", "above_valence_band_eV": 5.43, "below_conduction_band_eV": 0.78}], "capture_of_a_carrier": {"charge_before": -1, "captures": "hole", "zero_phonon_line_eV": 5.43, "relaxation_energy_eV": 0.91, "mean_phonon_energy_meV": 48, "huang_rhys_factor": 18.9, "classical_barrier_to_nonradiative_capture_eV": 5.63, "emission_peak_if_radiative_eV": 4.52, "emission_width_at_300_K_eV": 0.58}}}}, "formation_energy_from_the_elements_in_mid_gap": {"about": "The guest comes from its element at 0 K, and any atom that it replaces returns to its own, so no compound limits their chemical potentials. The Fermi level is in the middle of HSE06's gap, and each method has its own lowest charge there. The elements have r²SCAN's structures and magnetic orders in each method, but for weak moments and moves worth under 0.05 eV, and any change that r²SCAN found in a larger supercell is added in each. Unless it's noted otherwise, the r²SCAN and rev-vdW-DF2 values are VASP's, shifted by our DFT code's difference from it on single points in r²SCAN. The HSE06 value comes from the same code and supercells as its levels, with no dispersion forces. The rev-vdW-DF2 value comes from single points in VASP on r²SCAN's structures and spins, at each charge within 0.5 eV of the lowest in r²SCAN. HSE06's and rev-vdW-DF2's formation energies haven't been checked against measurements.", "r²SCAN": {"program": "VASP, shifted towards our DFT code", "charge": 0, "energy_eV": 3.02}, "HSE06": {"program": "our DFT code", "charge": 0, "energy_eV": 2.85, "by_charge_with_fermi_level_at_valence_band_top_eV": {"+6": -6.21, "+2": -0.72, "0": 2.85, "−1": 7.39}}, "rev-vdW-DF2": {"program": "VASP, shifted towards our DFT code", "charge": 0, "energy_eV": 3.09}, "agreement": {"on_the_sign": "they agree", "spread_eV": 0.24, "spread_as_percent_of_the_mean_size": 8}}, "explaining_quantities": {"about": "These are for the first supercell, and the charges that came out stable, except those whose energy is only an estimate. Each functional relaxes from the last one's structure, and stops once it's predicted to gain under 8 meV more (16 in r²SCAN, after its first step), so distances may be a few hundredths of an Å off its own minimum, or still the last one's. One k-point can split bonds that should be equal, by as much as 6% for a soft centre in a narrow gap, and so a splitting of that size doesn't show a real distortion. A guest's move off its site may be false too. Orbitals are Kohn–Sham ones at the supercell's one k-point, which misses the band edges, and count from that functional's own valence-band top with no correction for the cell's charge, so they aren't transition levels. The nearest atoms needn't all be bonded.", "host_band_edges_on_r²SCAN's_structure_with_the_mean_potentials_aligned": {"r²SCAN": {"valence_band_top_eV": 0.0, "conduction_band_bottom_eV": 3.9}, "HSE06": {"valence_band_top_eV": -0.68, "conduction_band_bottom_eV": 4.25}}, "host_static_permittivity_in_r²SCAN_principal_values": [17.3, 17.3, 17.3], "r²SCAN": {"moments_and_shares": "within VASP's atomic spheres", "nearest_atoms_of_the_replaced_atom_Å": {"La": [2.42, 2.42, 2.45, 2.5]}, "by_charge": {"+6": {"nearest_atoms_Å": {"O": [1.54, 1.54, 2.86]}, "guest_off_its_site_Å": 2.61, "largest_move_of_a_host_atom_Å": 1.17, "the_cell's_moment_μB": 0, "highest_filled_orbital": {"eV": -0.1, "percent_on_the_guest": 0}, "lowest_empty_orbital": {"eV": 3.16, "percent_on_the_guest": 4}}, "+2": {"nearest_atoms_Å": {"O": [1.71, 3.04], "La": [2.8, 3.05]}, "guest_off_its_site_Å": 1.8, "largest_move_of_a_host_atom_Å": 0.41, "the_cell's_moment_μB": 0, "highest_filled_orbital": {"eV": 0.07, "percent_on_the_guest": 21}, "lowest_empty_orbital": {"eV": 3.23, "percent_on_the_guest": 25}}, "0": {"nearest_atoms_Å": {"La": [2.68, 2.71, 2.75, 2.96], "O": [3.16, 3.17]}, "guest_off_its_site_Å": 0.47, "largest_move_of_a_host_atom_Å": 0.38, "the_cell's_moment_μB": 0, "highest_filled_orbital": {"eV": 0.33, "percent_on_the_guest": 35}, "lowest_empty_orbital": {"eV": 4.11, "percent_on_the_guest": 0}}, "-1": {"nearest_atoms_Å": {"La": [2.67, 2.74, 2.74, 2.96], "O": [3.16, 3.17]}, "guest_off_its_site_Å": 0.49, "largest_move_of_a_host_atom_Å": 0.39, "the_cell's_moment_μB": 1, "moment_on_the_guest_μB": 0.0, "highest_filled_orbital": {"eV": 3.28, "percent_on_the_guest": 2}, "lowest_empty_orbital": {"eV": 4.13, "percent_on_the_guest": 0}}}}, "HSE06": {"moments_and_shares": "Hirshfeld's and Voronoi's, in our DFT code", "nearest_atoms_of_the_replaced_atom_Å": {"La": [2.42, 2.43, 2.45, 2.5]}, "by_charge": {"+6": {"nearest_atoms_Å": {"O": [2.85]}, "guest_off_its_site_Å": 2.61, "largest_move_of_a_host_atom_Å": 1.19, "the_cell's_moment_μB": 0, "highest_filled_orbital": {"eV": -0.09, "percent_on_the_guest": 0}, "lowest_empty_orbital": {"eV": 4.23, "percent_on_the_guest": 5}}, "+2": {"nearest_atoms_Å": {"O": [1.7, 3.05], "La": [2.78, 3.06]}, "guest_off_its_site_Å": 1.79, "largest_move_of_a_host_atom_Å": 0.39, "the_cell's_moment_μB": 0, "highest_filled_orbital": {"eV": 0.14, "percent_on_the_guest": 32}, "lowest_empty_orbital": {"eV": 4.37, "percent_on_the_guest": 36}}, "0": {"nearest_atoms_Å": {"La": [2.67, 2.69, 2.73, 2.96], "O": [3.15, 3.16]}, "guest_off_its_site_Å": 0.46, "largest_move_of_a_host_atom_Å": 0.35, "the_cell's_moment_μB": 0, "highest_filled_orbital": {"eV": 0.48, "percent_on_the_guest": 49}, "lowest_empty_orbital": {"eV": 5.17, "percent_on_the_guest": 1}}, "-1": {"nearest_atoms_Å": {"La": [2.66, 2.73, 2.74, 2.96], "O": [3.16, 3.17]}, "guest_off_its_site_Å": 0.48, "largest_move_of_a_host_atom_Å": 0.39, "the_cell's_moment_μB": 1, "moment_on_the_guest_μB": 0.01, "highest_filled_orbital": {"eV": 3.77, "percent_on_the_guest": 2}, "lowest_empty_orbital": {"eV": 5.2, "percent_on_the_guest": 1}}}}, "DD-RSH-CAM": {"moments_and_shares": "Hirshfeld's and Voronoi's, in our DFT code", "nearest_atoms_of_the_replaced_atom_Å": {"La": [2.41, 2.43, 2.45, 2.49]}, "by_charge": {"+6": {"nearest_atoms_Å": {"O": [1.51, 2.86]}, "guest_off_its_site_Å": 2.6, "largest_move_of_a_host_atom_Å": 1.22, "the_cell's_moment_μB": 0, "highest_filled_orbital": {"eV": -0.08, "percent_on_the_guest": 0}, "lowest_empty_orbital": {"eV": 5.51, "percent_on_the_guest": 5}}, "+2": {"nearest_atoms_Å": {"O": [1.67, 3.07], "La": [2.78, 3.07]}, "guest_off_its_site_Å": 1.79, "largest_move_of_a_host_atom_Å": 0.39, "the_cell's_moment_μB": 0, "highest_filled_orbital": {"eV": 0.32, "percent_on_the_guest": 42}, "lowest_empty_orbital": {"eV": 5.85, "percent_on_the_guest": 31}}, "0": {"nearest_atoms_Å": {"La": [2.66, 2.7, 2.74, 2.97], "O": [3.16, 3.17]}, "guest_off_its_site_Å": 0.48, "largest_move_of_a_host_atom_Å": 0.36, "the_cell's_moment_μB": 0, "highest_filled_orbital": {"eV": 0.66, "percent_on_the_guest": 56}, "lowest_empty_orbital": {"eV": 6.46, "percent_on_the_guest": 1}}, "-1": {"nearest_atoms_Å": {"La": [2.66, 2.74, 2.75, 2.97], "O": [3.15, 3.17]}, "guest_off_its_site_Å": 0.49, "largest_move_of_a_host_atom_Å": 0.39, "the_cell's_moment_μB": 1, "moment_on_the_guest_μB": 0.01, "highest_filled_orbital": {"eV": 4.26, "percent_on_the_guest": 2}, "lowest_empty_orbital": {"eV": 6.5, "percent_on_the_guest": 1}}}}}, "structure": {"host": {"relaxed_in": "r²SCAN", "relaxed_by": "our DFT code", "cell": {"a": 11.379}, "sites": [["La", "8a", 0, 0, 0], ["La", "24d", 0.2789, 0, 0.25], ["O", "48e", 0.102, 0.1393, 0.6285]], "starting_structure": "a calculated one from the Materials Project"}, "defect_in_r²SCAN": {"supercell_vectors_Å": [[0.0, 0.0, -11.379], [0.0, 11.379, 0.0], [11.379, 0.0, 0.0]], "the_16_nearest_atoms_from_the_guest_by_charge_Å": {"+6": [["O", 0.6, -1.02, 0.96], ["O", -0.93, 0.84, 0.89], ["O", -0.93, -0.84, -0.9], ["O", 1.94, 1.48, 1.48], ["O", 1.91, -1.43, -1.6], ["La", 3.07, -0.02, -0.02], ["La", 0.45, 3.12, 0.34], ["La", 0.44, -0.16, -3.14], ["La", -3.19, -0.01, -0.02], ["La", 0.47, 0.18, 3.18], ["La", 0.42, -3.19, -0.38], ["O", -1.15, 1.36, -3.99], ["O", -0.69, 4.07, -1.44], ["O", -1.13, -1.35, 4.0], ["O", -0.72, -4.17, 1.37], ["O", -3.86, -1.47, 1.69]], "+2": [["O", -1.08, 1.1, 0.74], ["La", -0.07, 0.05, 2.8], ["O", 1.4, -1.61, -2.17], ["La", 0.05, 2.93, -0.87], ["La", -0.19, -2.93, -0.89], ["O", 1.71, 1.5, -2.1], ["La", 2.95, -0.16, -0.92], ["La", -2.97, 0.26, -0.87], ["O", -1.78, -1.46, -2.09], ["O", -1.49, 1.7, -2.34], ["La", -0.05, 0.02, -3.29], ["O", 1.43, 1.75, 3.39], ["O", -1.52, -1.69, 3.38], ["O", 1.58, -1.38, 3.68], ["O", -1.53, -4.0, 0.78], ["O", 1.42, 4.05, 0.78]], "0": [["La", -1.07, 1.07, 2.21], ["La", 2.15, 0.68, -1.49], ["La", -0.91, -2.13, -1.48], ["La", 1.6, -1.92, 1.58], ["O", -2.17, 2.27, 0.34], ["O", 0.6, -0.81, -3.0], ["O", 0.64, -0.44, 3.28], ["O", 3.3, -0.77, 0.26], ["O", 0.69, -3.39, -0.11], ["O", 0.74, 2.31, -2.5], ["O", -2.52, -0.55, -2.48], ["O", -2.44, -0.77, 2.91], ["O", -2.37, -3.11, 0.24], ["La", -0.88, 3.68, -1.19], ["O", 3.24, 2.3, -0.15], ["La", -0.91, 0.88, -3.77]], "-1": [["La", -1.08, 1.04, 2.21], ["La", -0.91, -2.13, -1.46], ["La", 2.18, 0.71, -1.51], ["La", 1.6, -1.92, 1.59], ["O", -2.18, 2.25, 0.36], ["O", 0.59, -0.84, -3.0], ["O", 0.62, -0.47, 3.29], ["O", 3.31, -0.8, 0.28], ["O", 0.64, 2.29, -2.46], ["O", 0.68, -3.39, -0.09], ["O", -2.52, -0.58, -2.46], ["O", -2.45, -0.79, 2.94], ["O", 3.21, 2.27, -0.05], ["La", -0.88, 3.66, -1.17], ["O", -2.37, -3.13, 0.26], ["La", -0.91, 0.87, -3.75]]}}}, "notes": {"on all the methods": ["Charges from +6 to −2 were calculated, in a supercell of 80 atoms whose images lie 11.4 Å apart. There, at one mean-value k-point, away from Γ, VASP relaxed 137 defect structures with PBEsol, and then, with r²SCAN, the best at each charge that the defect held. A relaxation stops, often at its first step in the second functional, once it is predicted to gain under 4 meV more in the first or 8 meV in the second (16 after its first step), and that gain is counted. One that runs out of steps may have up to 50 meV left. The size correction (after Kumagai and Oba) uses a static permittivity of 17.3. Of the structures in PBEsol, 56 began from random distortions, at charges of +6, +4, +2, +1, 0 and −1, and three of these came to no usable end. Where PBEsol left other forms near the best there, the lowest few were relaxed in r²SCAN too. Last, 17 in PBEsol began from the best structure of a nearby charge. That stage found no clearly lower state that is counted.", "No charge more positive than +6 was calculated, though it may reach one, so a level may be missing, and the formation energy too high.", "At a charge of +6 it has moved so far that it is really an interstitial beside a vacancy.", "An electron that might trap itself beside it wasn't sought.", "Only the nearest neighbours are listed, so longer bonds may be left out.", "Every value leaves out spin–orbit coupling, which in r²SCAN hardly changes the host's gap.", "The host was relaxed with its symmetry kept. On a coarser k-mesh that both codes took, VASP's gap with the supercell's PAW files differs from our DFT code's in HSE06 by +0.018 eV (+0.4%), and in DD-RSH-CAM by −0.001 eV (+0.0%).", "DD-RSH-CAM's share of exact exchange comes from the electronic permittivity in r²SCAN, and wasn't made self-consistent. Fitted to the screening in the random-phase approximation on r²SCAN's bands, its inverse range is 1.35 Å⁻¹.", "The search can still miss a lower structure. In 91 settled defects of a random sample, twelve further random starting structures at each charge that they held lowered the least energy at some Fermi level by over 0.1 eV in 11, in r²SCAN's first supercell. The median of those falls was 0.4 eV (17% of the gap), and the largest 1.9 eV. Counting unstable charges too, 27 of 424 states fell by over 0.1 eV. This record's values include no such further random structures.", "To scale any error here, 0.1 eV is 2% of this crystal's gap in HSE06. The tests and other runs of ours that the methods' notes cite mostly used earlier builds of the programs."], "on r²SCAN": ["Aligned by the mean electrostatic potential, HSE06's valence-band top lies 0.67 eV below r²SCAN's, and its conduction-band bottom 0.35 eV above r²SCAN's, whose gap is 3.90 eV with the supercell's settings. Unless it is said below, a deep level stays put while those edges move, so its depth changes by that edge's shift.", "With r²SCAN, VASP also relaxed the states that are stable or nearly so in a larger supercell, of 160 atoms whose images lie 16.1 Å apart, and corrected them likewise. That changed their energies by +0.41 eV at +6, +0.26 eV at +5, +0.14 eV at +4, +0.09 eV at +3, +0.01 eV at +2, −0.03 eV at +1, −0.04 eV at 0 and +0.01 eV at −1. The results include those changes, while the structures and the relaxation that follows a capture are the first cell's. Any other charge takes the change of the nearest one that was repeated. Counting from the valence-band top, the first cell alone gave (+6/+2) at 1.32 eV; (+2/0) at 1.73 eV; (0/−1) at 4.40 eV. A still larger cell might move (+6/+2) by up to as much again, either way.", "The level (+6/+2) takes more than one electron at once (negative U), and there the charge +5 lies 0.94 eV higher, +4 lies 0.07 eV higher and +3 lies 0.79 eV higher. The level (+2/0) takes more than one electron at once (negative U), and there the charge +1 lies 0.41 eV higher.", "At a charge of 0, it has 4 La at 2.68 to 2.96 Å and 2 O at 3.16 Å, where O had 4 La at 2.42 to 2.50 Å and 1 O at 3.09 Å, and lies 0.5 Å off the site. At a charge of −1, with one unpaired electron and 81% of the atoms' spin on four La, it has 4 La at 2.67 to 2.96 Å and 2 O at 3.17 Å, where O had 4 La at 2.42 to 2.50 Å and 1 O at 3.09 Å, and lies 0.5 Å off the site. At a charge of +2, it has 1 O at 1.71 Å, where O had 4 La at 2.42 to 2.50 Å (of which 4 La are now 2.80 to 4.41 Å away), and lies 1.8 Å off the site.", "At a charge of +4 it or the atoms near it can rearrange, but the best such structure that was found misses being stable by 0.07 eV where it comes nearest: it has 2 O at 1.62 Å, where O had 4 La at 2.42 to 2.50 Å (of which 4 La are now 3.05 to 5.04 Å away), and lies 2.4 Å off the site.", "At a charge of +2 the defect can capture an electron from the conduction-band bottom, which frees 2.81 eV. The atoms then move, by 4.5 amu^½ Å in mass-weighted distance, and give 2.04 eV to phonons, so the emission peaks at 0.77 eV. Of that relaxation, 0.31 eV is the correction for the cell's size, mostly for the ions' polarisation beyond it. The motion and its forces are only those within the cell. By the forces that set off that motion, the phonons' mean energy is 43 meV, and so the Huang–Rhys factor is 47. That makes the band 0.70 eV wide at half its height in the cold, and 0.85 eV at 300 K. The two states' parabolas cross 0.07 eV up, which is the classical barrier to capture without light. Any error in HSE06's gap passes into these energies. This capture is at the level (+2/+1), 2.12 eV above the valence-band top and 2.81 eV below the conduction-band bottom. That isn't among the levels above, since the state at a charge of +1 misses being stable by 0.41 eV where it comes nearest. In that state, with one unpaired electron and 83% of the atoms' spin on one O and one S, it has 1 O at 2.36 Å and 1 La at 2.75 Å, where O had 4 La at 2.42 to 2.50 Å (of which 3 La are now 2.89 to 3.98 Å away), and lies 1.4 Å off the site. Stiff modes rule the phonons' mean energy, so the Huang–Rhys factor is a lower bound. By these energies so much of what the capture frees goes to phonons that it would hardly give light, so its peak and width are only for information. In our tests of an earlier version of this method in GaN, emission peaks were 0.15 to 0.9 eV too low, or 4 to 26% of its gap.", "Much of the conduction-band bottom lies on La, whose 4f levels r²SCAN misplaces, so the defect's levels are less sure than usual. At a charge of +6 the correction for the cell's size is 3.7 eV. It takes the charge as a point, and hasn't been tested here at so high a charge, so what rests on that state is less sure than usual.", "O₂ is taken as no richer than at 1000 K and 1 bar, and all else is at 0 K. With the Fermi level less than 1.06 eV above the valence-band top its energy is below zero, so it would form until it had pushed the Fermi level back.", "The size correction reaches 3.7 eV in the first supercell, so the energy at a charge of +6, +5 and +4 is less sure. HSE06 often makes so wide a gap too narrow, by a few tenths of an eV or, in the widest, by over 2 eV, so levels may lie further from one edge or both than is given, and one just inside the true gap may be missed. The edges' error also passes into the formation energies of charged states, and of those with a shallow or localised carrier.", "The chemical potentials rest on energies at 0 K in r²SCAN, by our DFT code, of the elements, the host and any competing phases, each relaxed within its symmetry and searched for lower magnetic states in small cells. Those phases were picked from lists of known and predicted crystals by earlier calculations and learned potentials' estimates, so one may have been missed. Unmeasured cells that seem to be only the host with a little of the guest weren't counted.", "The formation energy depends only on the difference between the two chemical potentials, and other pairs may give the same.", "Between the charges 0 and −1 this S's Bader charge changes by only 0.01 e, so the carriers that make that difference probably lie mostly on the host's atoms."], "on HSE06": ["Our DFT code then relaxed the perfect cell and eight of the defect's structures in HSE06, on the same lattice. The perfect cell's atoms moved by up to 0.01 Å, which gained 0.01 eV, and the defect's structures were given the same moves beforehand. The valence-band top and the gap of 4.94 eV are HSE06's by our DFT code for the crystal's own cell, whose atoms were relaxed likewise, but on a k-mesh and with its symmetry kept. That widened the gap by 0.02 eV.", "At each structure's end our DFT code searched for a lower electronic state, with the net spin free. The atoms were held in that search, so it can miss a state that is lower only once they have moved. For the states that count it found none more than 0.03 eV lower.", "With r²SCAN, VASP also relaxed the states that are stable or nearly so in a larger supercell, of 160 atoms whose images lie 16.1 Å apart, and corrected them likewise. That changed their energies by +0.41 eV at +6, +0.26 eV at +5, +0.14 eV at +4, +0.09 eV at +3, +0.01 eV at +2, −0.03 eV at +1, −0.04 eV at 0 and +0.01 eV at −1. HSE06 wasn't run in that cell, and its energies at those charges are given the same changes. A still larger cell might move a level by up to as much again, either way. Any other charge takes the change of the nearest one that was repeated.", "As the Fermi level rises through the gap, the defect's charge goes from +6 to +2, then 0, then −1. (+6/+2) lies 1.37 eV above the valence-band top and 3.57 eV below the conduction-band bottom. It takes more than one electron at once (negative U), and there the charge +5 lies 1.23 eV higher, +4 lies 0.11 eV higher and +3 lies 1.02 eV higher. (+2/0) lies 1.79 eV above the valence-band top and 3.16 eV below the conduction-band bottom. It takes more than one electron at once (negative U), and there the charge +1 lies 0.53 eV higher. (0/−1) lies 4.55 eV above the valence-band top and 0.40 eV below the conduction-band bottom.", "Counting from the valence-band top, the study from r²SCAN's energies, in HSE06's gap of 4.92 eV on r²SCAN's structure, has (+6/+2) at 1.22 eV; (+2/0) at 1.70 eV; (0/−1) at 4.45 eV.", "At a charge of 0, it has 4 La at 2.67 to 2.96 Å and 2 O at 3.15 Å, where O had 4 La at 2.42 to 2.50 Å and 1 O at 3.09 Å, and lies 0.5 Å off the site. At a charge of −1, with one unpaired electron and 78% of the atoms' spin on four La, it has 4 La at 2.66 to 2.96 Å and 2 O at 3.16 Å, where O had 4 La at 2.42 to 2.50 Å and 1 O at 3.09 Å, and lies 0.5 Å off the site. At a charge of +2, it has 1 O at 1.70 Å, where O had 4 La at 2.42 to 2.50 Å (of which 4 La are now 2.78 to 4.42 Å away), and lies 1.8 Å off the site.", "At a charge of +4 it can rearrange, but the best such structure that was found misses being stable by 0.11 eV where it comes nearest: it has 2 O at 1.61 Å, where O had 4 La at 2.42 to 2.50 Å (of which 4 La are now 3.04 to 5.07 Å away), and lies 2.4 Å off the site.", "The defect's own relaxation in HSE06 gained 0.03 eV at +6, 0.05 eV at +5, 0.04 eV at +4, 0.10 eV at +3, 0.02 eV at +2, 0.02 eV at +1, 0.02 eV at 0 and 0.01 eV at −1.", "At a charge of −1 the defect can capture a hole from the valence-band top, which frees 4.55 eV. The atoms then move, by 2.9 amu^½ Å in mass-weighted distance, and give 0.86 eV to phonons, so the emission peaks at 3.68 eV. Of that relaxation, 0.22 eV is the correction for the cell's size, mostly for the ions' polarisation beyond it. The motion and its forces are only those within the cell. By the forces that set off that motion, the phonons' mean energy is 46 meV, and so the Huang–Rhys factor is 19. That makes the band 0.47 eV wide at half its height in the cold, and 0.56 eV at 300 K. The two states' parabolas cross 3.9 eV up, which is the classical barrier to capture without light. Any error in HSE06's gap passes into these energies. Stiff modes rule the phonons' mean energy, so the Huang–Rhys factor is a lower bound. This hybrid's light, as it's calculated here, wasn't checked against measurement.", "Much of the conduction-band bottom lies on La, whose 4f levels r²SCAN misplaces, so the defect's levels are less sure than usual. At a charge of +6 the correction for the cell's size is 3.0 eV. It takes the charge as a point, and hasn't been tested here at so high a charge, so what rests on that state is less sure than usual.", "HSE06 often makes so wide a gap too narrow, by a few tenths of an eV or, in the widest, by over 2 eV, so levels may lie further from one edge or both than is given, and one just inside the true gap may be missed."], "on DD-RSH-CAM": ["Our DFT code then relaxed the perfect cell and eight of the defect's structures in DD-RSH-CAM, on the same lattice. The perfect cell's atoms moved by up to 0.01 Å, which gained 0.02 eV, and the defect's structures were given the same moves beforehand. The valence-band top and the gap of 6.22 eV are DD-RSH-CAM's by our DFT code for the crystal's own cell, whose atoms were relaxed likewise, but on a k-mesh and with its symmetry kept. That widened the gap by 0.03 eV. DD-RSH-CAM's share of exact exchange falls from 100% at short range to 25% at long range, which is the inverse of the crystal's electronic permittivity, and is half way between at 0.4 Å.", "At each structure's end our DFT code searched for a lower electronic state, with the net spin free. The atoms were held in that search, so it can miss a state that is lower only once they have moved. For the states that count it found none more than 0.03 eV lower.", "With r²SCAN, VASP also relaxed the states that are stable or nearly so in a larger supercell, of 160 atoms whose images lie 16.1 Å apart, and corrected them likewise. That changed their energies by +0.41 eV at +6, +0.26 eV at +5, +0.14 eV at +4, +0.09 eV at +3, +0.01 eV at +2, −0.03 eV at +1, −0.04 eV at 0 and +0.01 eV at −1. DD-RSH-CAM wasn't run in that cell, and its energies at those charges are given the same changes. A still larger cell might move a level by up to as much again, either way. Any other charge takes the change of the nearest one that was repeated.", "As the Fermi level rises through the gap, the defect's charge goes from +6 to +2, then 0, then −1. (+6/+2) lies 2.39 eV above the valence-band top and 3.82 eV below the conduction-band bottom. It takes more than one electron at once (negative U), and there the charge +5 lies 1.50 eV higher, +4 lies 0.25 eV higher and +3 lies 1.07 eV higher. (+2/0) lies 2.72 eV above the valence-band top and 3.49 eV below the conduction-band bottom. It takes more than one electron at once (negative U), and there the charge +1 lies 0.50 eV higher. (0/−1) lies 5.43 eV above the valence-band top and 0.78 eV below the conduction-band bottom.", "Counting from the valence-band top, the study from r²SCAN's energies, in HSE06's gap of 4.9 eV, has (+6/+2) at 1.22 eV; (+2/0) at 1.70 eV; (0/−1) at 4.45 eV. That puts (+6/+2) 3.71 eV, (+2/0) 3.22 eV and (0/−1) 0.47 eV below HSE06's conduction-band bottom.", "At a charge of 0, it has 4 La at 2.66 to 2.97 Å and 2 O at 3.16 Å, where O had 4 La at 2.41 to 2.49 Å and 1 O at 3.09 Å, and lies 0.5 Å off the site. At a charge of −1, with one unpaired electron and 78% of the atoms' spin on four La, it has 4 La at 2.66 to 2.97 Å and 2 O at 3.16 Å, where O had 4 La at 2.41 to 2.49 Å and 1 O at 3.09 Å, and lies 0.5 Å off the site. At a charge of +2, it has 1 O at 1.67 Å, where O had 4 La at 2.41 to 2.49 Å (of which 4 La are now 2.78 to 4.41 Å away), and lies 1.8 Å off the site. At a charge of +6, it has 3 O at 1.50 Å, where O had 4 La at 2.41 to 2.49 Å (of which 4 La are now 3.07 to 5.28 Å away), and lies 2.6 Å off the site, and one O atom has moved 1.2 Å off its site.", "At a charge of +4 it can rearrange, but the best such structure that was found misses being stable by 0.25 eV where it comes nearest: it has 2 O at 1.58 Å, where O had 4 La at 2.41 to 2.49 Å (of which 4 La are now 3.04 to 5.08 Å away), and lies 2.4 Å off the site.", "The defect's own relaxation in DD-RSH-CAM gained 0.14 eV at +6, 0.16 eV at +5, 0.12 eV at +4, 0.25 eV at +3, 0.06 eV at +2, 0.03 eV at +1, 0.02 eV at 0 and 0.02 eV at −1.", "At a charge of −1 the defect can capture a hole from the valence-band top, which frees 5.43 eV. The atoms then move, by 2.9 amu^½ Å in mass-weighted distance, and give 0.91 eV to phonons, so the emission peaks at 4.52 eV. Of that relaxation, 0.22 eV is the correction for the cell's size, mostly for the ions' polarisation beyond it. The motion and its forces are only those within the cell. By the forces that set off that motion, the phonons' mean energy is 48 meV, and so the Huang–Rhys factor is 19. That makes the band 0.49 eV wide at half its height in the cold, and 0.58 eV at 300 K. The two states' parabolas cross 5.6 eV up, which is the classical barrier to capture without light. Any error in DD-RSH-CAM's gap passes into these energies. Stiff modes rule the phonons' mean energy, so the Huang–Rhys factor is a lower bound. This hybrid's light, as it's calculated here, wasn't checked against measurement.", "Much of the conduction-band bottom lies on La, whose 4f levels r²SCAN misplaces, so the defect's levels are less sure than usual. At a charge of +6 the correction for the cell's size is 3.0 eV. It takes the charge as a point, and hasn't been tested here at so high a charge, so what rests on that state is less sure than usual.", "In our tests on oxides of Zn, Cd or main-group metals, DD-RSH-CAM's gap was usually wider than the measured one, in nine of them by 0.7 eV on average. So this gap may be too wide, and levels may lie nearer one edge or both than is given."]}, "run_times": ["HSE06 single point, with a search for lower states, in our DFT code (80 atoms): 20 s on one H100.", "HSE06 relaxation, with a search for lower states, in our DFT code (80 atoms): 20 s on one H100.", "HSE06 band edges of the host in our DFT code (40 atoms): 65 s on 16 vCPUs (Intel Xeon).", "HSE06 relaxation of the host's own cell in our DFT code (40 atoms): 213 s on 8 vCPUs (Intel Xeon).", "HSE06 band edges of the host in our DFT code (40 atoms): 107 s on 8 vCPUs (AMD EPYC).", "HSE06 relaxation, with a search for lower states, in our DFT code, 8 runs (80 atoms): 717 to 3,551 s each on 8 vCPUs (Intel Xeon).", "DD-RSH-CAM single point, with a search for lower states, in our DFT code, 2 runs (80 atoms): 472 to 868 s each on 8 vCPUs (AMD EPYC, Intel Xeon).", "DD-RSH-CAM relaxation, with a search for lower states, in our DFT code, 9 runs (80 atoms): 792 to 5,790 s each on 8 vCPUs (AMD EPYC, Intel Xeon).", "DD-RSH-CAM band edges of the host in our DFT code (40 atoms): 56 s on 16 vCPUs (AMD EPYC).", "DD-RSH-CAM relaxation of the host's own cell in our DFT code (40 atoms): 200 s on 8 vCPUs (AMD EPYC).", "DD-RSH-CAM band edges of the host in our DFT code (40 atoms): 292 s on 8 vCPUs (Intel Xeon).", "HSE06 single point, with a search for lower states, in our DFT code (80 atoms): 264 s on 8 vCPUs (Intel Xeon).", "HSE06 single point of a reference in our DFT code, 2 runs (2 to 32 atoms): 10 to 114 s each on 8 vCPUs (AMD EPYC).", "r²SCAN single point, with a search for lower states, in our DFT code, 5 runs (80 atoms): 76 to 397 s each on 8 vCPUs (AMD EPYC, Intel Xeon).", "r²SCAN single point of a reference in our DFT code, 2 runs (2 to 32 atoms): 9 to 12 s each on 8 vCPUs (AMD EPYC).", "G₀W₀ of the host in our DFT code (40 atoms): 53 s on 16 vCPUs (AMD EPYC).", "G₀W₀ of a doped supercell in our DFT code, 4 runs (80 atoms): 281 to 307 s each on 16 vCPUs (Intel Xeon)."]}